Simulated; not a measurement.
{"formula": "CuCrO2", "space_group": "P6_3/mmc", "property": "lattice thermal conductivity", "of": {"temperature_K": 300}, "method": {"name": "the phonons' Boltzmann equation with three-phonon, four-phonon and isotope scattering but none by spins, and wave-like tunnelling between branches, on forces from r²SCAN+U", "program": "The DFT code, phono3py 4.13 and FourPhonon 1.3, with our own scripts for the force constants", "known_error": "In our test of r²SCAN near 300 K on 44 crystals that are bonded in three dimensions, it lay typically 13% above single crystals' measured values and 50% above polycrystals', and one in ten was off by a factor of 2. None of those was a metal or a magnet, or held hydrogen."}, "notes": ["The crystal is taken as perfectly ordered, and any mixing of its elements on one kind of site, as in a solid solution, would usually lower the conductivity, and greatly if their masses differ widely.", "The conductivity is a mean over directions, for the perfect lattice as it is at 0 K, whether or not that survives to this temperature.", "The force constants were fitted to the forces in 20 randomly displaced supercells, with Born charges found by perturbation theory with PBEsol+U, on the crystal as relaxed in that, with a U of 2.8 eV on Cr.", "The strongest bonds set the cubic forces' share, which says little of a loosely held atom.", "The carriers' medians are weighted by the heat that each mode carries, and that of the free path needn't be the product of the other two. These medians follow whichever modes still carry the heat, so more scattering can raise them.", "Branches are counted from the lowest at each wavevector.", "The phonons' mesh has 1,445 wavevectors, and a listed mode's share of the heat is that of all its equivalent wavevectors together. The modes nearest Γ also stand for the longer waves that the mesh misses, so their shares, and those of the lowest frequencies, depend on the mesh.", "The grains' walls are taken to scatter every phonon. The values by axis within one grain have the bulk crystal's tunnelling.", "The heat capacity and the diffusivity too are the vibrations' alone.", "Wavevectors q are in the reciprocal axes of the conventional cell.", "The remaining notes are on the crystal's structure and ground state.", "In our tests on oxides, the gap in r²SCAN with a U missed measured ones by 0.5 eV on average, and was about as often too wide as too narrow.", "r²SCAN+U can choose the wrong magnetic order, or give one to a crystal that really has none."], "caution": "Some of these results are doubtful; see the notes after them.", "values": {"conductivity_W_per_m_K": 72, "conductivity_by_axis_W_per_m_K": {"a": 64, "b": 64, "c": 88}, "isotopically_pure_conductivity_W_per_m_K": 74, "conductivity_in_100_nm_grains_W_per_m_K": 28, "conductivity_by_axis_within_one_100_nm_grain_W_per_m_K": {"a": 26, "b": 26, "c": 33}, "frequency_below_which_heat_is_carried_in_100_nm_grains_cm-1": {"50%": 168, "90%": 301}, "percent_of_heat_by_the_lowest_three_branches_in_100_nm_grains": 17, "lattice_thermal_diffusivity_mm2_per_s": 25, "isochoric_heat_capacity_MJ_per_m3_K": 2.83, "heat_carriers": {"median_free_path_nm": 170, "median_speed_km_per_s": 3.8, "median_lifetime_ps": 33, "percent_of_heat_capacity_that_carries_half_the_heat": 1.3}, "frequency_below_which_heat_is_carried_cm-1": {"50%": 79, "90%": 238}, "percent_of_heat_by_frequency_cm-1": {"0 to 50": 28, "50 to 100": 25, "100 to 150": 15, "150 to 200": 15, "200 to 250": 8, "250 to 300": 4, "over 300": 5}, "percent_of_heat_by_branch": {"1": 19, "2": 18, "3": 11, "4": 3, "5": 20, "6": 6, "7 to 24": 23}, "modes_that_carry_the_most_heat": [{"branch": 1, "at": "q = (1/17, 0, 1/5)", "equivalent_wavevectors": 12, "frequency_cm-1": 33, "speed_km_per_s": 3.5, "lifetime_ps": 420, "percent_of_heat": 4.5}, {"branch": 3, "at": "q = (1/17, 0, 1/5)", "equivalent_wavevectors": 12, "frequency_cm-1": 64, "speed_km_per_s": 7.6, "lifetime_ps": 91, "percent_of_heat": 4.4}, {"branch": 2, "at": "q = (1/17, 0, 1/5)", "equivalent_wavevectors": 12, "frequency_cm-1": 39, "speed_km_per_s": 3.9, "lifetime_ps": 310, "percent_of_heat": 4.1}, {"branch": 2, "at": "q = (1/17, 0, 0)", "equivalent_wavevectors": 6, "frequency_cm-1": 29, "speed_km_per_s": 3.7, "lifetime_ps": 550, "percent_of_heat": 4.0}, {"branch": 3, "at": "q = (1/17, 0, 0)", "equivalent_wavevectors": 6, "frequency_cm-1": 45, "speed_km_per_s": 5.6, "lifetime_ps": 220, "percent_of_heat": 3.7}, {"branch": 2, "at": "q = (1/17, 0, 2/5)", "equivalent_wavevectors": 12, "frequency_cm-1": 49, "speed_km_per_s": 4.2, "lifetime_ps": 180, "percent_of_heat": 2.2}, {"branch": 1, "at": "q = (1/17, 0, 0)", "equivalent_wavevectors": 6, "frequency_cm-1": 18, "speed_km_per_s": 2.5, "lifetime_ps": 670, "percent_of_heat": 2.2}, {"branch": 5, "at": "q = (0, 0, 1/5)", "equivalent_wavevectors": 2, "frequency_cm-1": 55, "speed_km_per_s": 9.3, "lifetime_ps": 180, "percent_of_heat": 2.1}], "heat_capacity_weighted_anharmonic_linewidth_percent_of_frequency": 0.66, "cubic_forces_at_classical_thermal_displacements_percent_of_harmonic": 16, "four_phonon_percent_of_heat_carrying_phonons_scattering": 14, "tunnelling_percent_of_conductivity": 0}, "measured": ["Measured on CuCrO2 (R-3m): thermal conductivity 5.5 W/(m K) (polycrystal, 300 K)."], "structure": {"cell": {"a": 2.972, "c": 11.398}, "sites": [["Cu", "2c", "1/3", "2/3", 0.25], ["Cr", "2a", 0, 0, 0], ["O", "4f", "1/3", "2/3", 0.0888]], "relaxed_in": "r²SCAN+U (U = 1 eV on Cr)", "starting_structure": "a measured one from the Crystallography Open Database"}, "ground_state": {"method": "r²SCAN+U", "program": "dft", "energy_above_hull_meV_per_atom": 0, "magnetic_order": "antiferromagnetic"}, "notes_on_the_results": {"notes": ["The forces are those of the antiferromagnetic state that was calculated, at 0 K. Its spins then have less symmetry than the crystal, so the fit averages the force constants over their domains, and misses the harmonic forces by 4.1%. Heat that the spins carry is left out, and so is their scattering of phonons. That scattering would lower the lattice's part, above all where the spins are disordered. In our test at 300 K, MnF₂, MnO and MnTe, and NiO and Fe₂O₃ with a U, came out at 0.7 to 1.4 times their measured conductivities, but Cr₂O₃ at 3.4 times.", "The conductivity would be 20% higher without four-phonon scattering, and unchanged in the relaxation-time approximation.", "Our own correction for the longest sound waves, which phono3py's mesh samples poorly, gives 11% of the conductivity.", "By the fitted force constants, the lowest optical mode at Γ is 59 cm⁻¹, moving the atoms mostly perpendicular to c, with 64% of its kinetic energy on Cr and 36% on O; and the lowest mode of the waves that double the cell, at A, is 36 cm⁻¹, moving the atoms mostly perpendicular to c, with 43% of its kinetic energy on Cr, 32% on Cu and 26% on O. Under 40 cm⁻¹ the fit can be off by tens of cm⁻¹, and can hide a weak instability.", "A separate calculation of its harmonic spectrum, by frozen waves, found no imaginary mode at its own wavevectors.", "The remaining notes are on the crystal's structure and ground state.", "In its magnetic order, a distortion strains the crystal by up to 0.3% and shifts atoms by up to 0.02 Å, which is averaged out in the structure that is given."]}, "run_times": {"this_property": ["Drawing of randomly displaced supercells: 1 s on 4 vCPUs (AMD EPYC).", "r²SCAN+U single point, 24 runs (spin-polarised): from 22 s (96 atoms, 2 k-points) to 2.8 min (160 atoms, 6 k-points) on 16 vCPUs (AMD EPYC), summing to 28 min.", "PBEsol+U single point (32 atoms, 24 k-points, spin-polarised): 31 s on 4 vCPUs (AMD EPYC).", "PBEsol+U single point (32 atoms, 120 k-points, spin-polarised): 16 s on 16 vCPUs (AMD EPYC).", "PBEsol+U relaxation (32 atoms, 24 k-points, spin-polarised, 6 steps): 18 s on 16 vCPUs (AMD EPYC).", "PBEsol+U single point with band energies, 4 runs (32 atoms, 120 k-points, spin-polarised): from 30 s (bands at 10 k-points) to 52 s (bands at 72 k-points) on 16 vCPUs (AMD EPYC), summing to 2.6 min.", "PBEsol+U DFPT permittivity and Born charges with their ground state (32 atoms, 48 k-points, 192-point k-mesh for the field's response in a reduced basis, spin-polarised): 11 min on 16 vCPUs (AMD EPYC).", "phono3py and FourPhonon, phonon Boltzmann transport with three-phonon scattering and randomly sampled four-phonon processes, after a fit of force constants to given forces (8 atoms, 1,445 three-phonon q-points): 4.0 min on 16 vCPUs (AMD EPYC).", "Together these used 13 vCPU-hours."]}}